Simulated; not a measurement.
{"material": "amorphous In₇₀Zn₃₀ oxide", "family": "amorphous oxide semiconductors", "design": {"base": "In", "second": "Zn", "second_percent": 30, "third": null, "third_percent": 0, "fourth": null, "fourth_percent": 0}, "nominal_atomic_percent": {"In": 29.79, "O": 57.45, "Zn": 12.77}, "method": "One cell of this glass, which learned potentials quenched from the melt and DFT then relaxed. One cell's values scatter about the glass's. Springs kept the hot anions from pairing. So fast a quench leaves more disorder than a real glass has, and the composition may really crystallise or unmix. VASP then calculated the cells in r²SCAN+rVV10 at one k-point, without spin. A cell counts as relaxed if no force is over 0.15 eV/Å. A learned potential proposes how the ions follow a strain or a field, and directions in which it slides are pinned. That can leave one cell's modulus a fifth too high. The moduli are Voigt's averages, an upper bound. Neighbours are counted within 1.32 times the cation's usual distance to its three nearest anions, and their means are over the cations. The mean bond length averages each kind of bond's median. The formation energy is from the elements' crystals and molecules, whose runs had their own cutoff and k-meshes, with no correction. The electrons' responses are plain r²SCAN's. ε∞ is from our DFT code, by perturbation theory on a 3×3×3 mesh, with the cells as VASP had relaxed them. The ions' part of κ is VASP's, with Born charges from a finite field at one k-point. The spectrum is VASP's, of independent electrons on a 3×3×3 mesh, with the empty bands raised by HSE06's shift. Tauc's line is fitted where α is 30,000 to 200,000 per cm, and no gap is given where it ends well below the cells' lowest transitions. The index is at 633 nm, from our DFT code's ε∞, with that spectrum's dispersion.", "check_against_measurements": {"summary": "Against measurements on dense films and bulk glasses of oxides and oxynitrides, this method's mean error, and its root-mean-square error in a change, were: density 1% low and 5% (45 cases); Young's modulus 18% low and 21% (29 cases); index 1% high and 3% (34 cases); dielectric constant κ 3% low and 37% (76 cases); Tauc gap 13% low and 23% (31 cases, and 1 with no value). Over amorphous materials of all sorts, they were 1% high and 2% for 50 bond lengths, and 1% high and 13% for 53 coordination numbers. No formation energy or thermal conductivity was compared. Those cases had ε∞ from VASP's finite field at one k-point, so the index and κ with our DFT code's ε∞ haven't been compared with measurements.", "properties": {"density": {"bar": "met", "least_change_taken_as_resolved": "12%"}, "Young's modulus": {"bar": "missed, with an error in a change of 21% (23% among films), against a bar of 11% and 64% for predicting no change", "least_change_taken_as_resolved": "26%"}, "refractive index": {"bar": "missed, with an error in a change of 4.1% among films, against a bar of 3.5% and 19% for predicting no change", "least_change_taken_as_resolved": "7%"}, "dielectric constant κ": {"bar": "missed, with an error in a change of 37% (45% among films), against a bar of 15% and 90% for predicting no change", "least_change_taken_as_resolved": "57%"}, "mean bond length": {"bar": "missed, with an error in a change of 2.7% among films, against a bar of 2% and 22% for predicting no change", "least_change_taken_as_resolved": "4%"}, "mean coordination number": {"bar": "missed, with an error in a change of 13% (15% among films), against a bar of 10% and 69% for predicting no change", "least_change_taken_as_resolved": "17%"}}}, "atoms_in_the_cell": {"In": 30, "O": 58, "Zn": 13}, "density_g_per_cm3": 6.744, "youngs_modulus_gpa": 125.706, "mean_coordination": 5.302, "mean_bond_length_angstrom": 2.123, "formation_energy_ev_per_atom": -1.744, "static_dielectric_constant": 16.348, "refractive_index": 2.23, "bulk_modulus_gpa": 131.104, "shear_modulus_gpa": 46.898, "electronic_dielectric_constant": 4.6, "hse06_gap_between_levels_at_gamma_ev": 1.998, "failures": [], "structure_from_the_learned_potential": {"cubic_cell_side_angstrom": 10.891, "positions_angstrom": {"In": [[0.193, 8.377, 4.595], [8.62, 10.422, 10.692], [6.009, 9.777, 2.476], [9.774, 3.39, 2.653], [7.237, 5.823, 7.04], [5.001, 8.342, 7.12], [4.321, 5.525, 9.283], [2.021, 4.871, 3.525], [3.197, 9.418, 4.289], [5.717, 10.743, 9.253], [2.276, 6.127, 6.527], [9.803, 4.63, 8.077], [3.037, 0.238, 7.086], [0.607, 0.778, 9.42], [3.099, 7.409, 1.707], [9.418, 7.131, 9.983], [4.258, 4.141, 1.335], [3.603, 2.516, 9.418], [8.883, 0.435, 3.166], [2.224, 8.481, 9.28], [8.067, 8.588, 4.748], [1.027, 5.273, 10.831], [8.517, 6.717, 2.211], [6.169, 0.512, 6.002], [6.754, 3.563, 3.812], [6.148, 7.684, 10.497], [3.578, 10.784, 0.732], [1.397, 2.984, 6.322], [0.335, 9.254, 1.516], [5.312, 6.752, 4.213]], "O": [[9.933, 5.046, 10.11], [7.565, 1.877, 6.841], [8.937, 6.82, 7.935], [8.439, 2.282, 3.967], [4.013, 9.574, 8.619], [8.931, 4.517, 6.163], [0.873, 4.69, 7.393], [6.027, 4.967, 5.27], [1.397, 9.98, 5.365], [9.623, 10.56, 8.563], [9.566, 9.124, 6.116], [7.39, 1.022, 9.83], [0.708, 7.162, 9.841], [8.303, 4.841, 3.069], [9.747, 7.905, 1.013], [10.555, 10.832, 0.317], [5.397, 2.242, 4.965], [5.458, 9.57, 0.343], [8.214, 3.059, 0.871], [7.552, 0.128, 1.583], [3.762, 7.488, 5.546], [2.09, 1.873, 8.093], [6.617, 7.522, 5.838], [7.594, 6.32, 0.296], [2.869, 4.399, 5.452], [0.219, 3.527, 1.032], [7.894, 8.724, 9.788], [2.58, 1.532, 5.246], [1.007, 6.497, 4.976], [4.416, 10.157, 5.825], [3.113, 6.91, 8.199], [1.404, 10.116, 8.167], [4.059, 5.622, 2.866], [4.47, 8.361, 2.993], [7.123, 10.446, 4.3], [6.666, 9.832, 7.49], [4.95, 1.303, 7.863], [2.315, 9.118, 0.439], [10.886, 1.362, 2.851], [7.581, 4.266, 8.574], [4.521, 3.926, 7.904], [2.798, 3.055, 2.525], [5.447, 4.095, 10.511], [10.16, 2.432, 8.913], [5.866, 6.845, 8.486], [0.243, 3.934, 4.222], [5.627, 2.811, 2.249], [6.961, 7.864, 3.01], [4.298, 6.814, 0.092], [2.13, 1.273, 10.851], [4.821, 1.298, 10.686], [4.072, 0.071, 2.787], [9.894, 9.583, 3.267], [1.548, 6.013, 1.803], [2.835, 4.285, 10.408], [1.682, 8.619, 2.991], [9.427, 7.073, 4.137], [10.682, 1.491, 6.081]], "Zn": [[9.083, 2.575, 5.799], [8.641, 1.316, 8.308], [10.119, 5.466, 4.955], [6.288, 2.905, 8.047], [10.768, 10.472, 6.858], [6.605, 1.873, 0.754], [1.372, 2.069, 1.571], [3.952, 1.864, 3.66], [7.354, 4.483, 10.591], [0.89, 0.847, 4.469], [9.706, 3.057, 10.631], [4.591, 3.72, 5.964], [8.456, 8.946, 7.798]]}}, "structure_relaxed_by_dft": {"cubic_cell_side_angstrom": 10.874, "positions_angstrom": {"In": [[0.197, 8.359, 4.589], [8.611, 10.411, 10.668], [6.0, 9.762, 2.468], [9.759, 3.379, 2.65], [7.223, 5.811, 7.025], [4.998, 8.331, 7.109], [4.313, 5.516, 9.268], [2.011, 4.856, 3.521], [3.197, 9.402, 4.285], [5.713, 10.727, 9.239], [2.273, 6.114, 6.517], [9.785, 4.617, 8.066], [3.027, 0.235, 7.069], [0.603, 0.78, 9.403], [3.089, 7.398, 1.707], [9.4, 7.124, 9.968], [4.255, 4.127, 1.337], [3.587, 2.51, 9.402], [8.867, 0.431, 3.153], [2.225, 8.468, 9.273], [8.054, 8.577, 4.74], [1.021, 5.264, 10.817], [8.507, 6.706, 2.208], [6.158, 0.513, 5.989], [6.742, 3.555, 3.809], [6.138, 7.673, 10.486], [3.574, 10.768, 0.729], [1.387, 2.978, 6.303], [0.339, 9.249, 1.512], [5.309, 6.737, 4.204]], "O": [[9.911, 5.045, 10.099], [7.549, 1.877, 6.822], [8.932, 6.805, 7.918], [8.425, 2.273, 3.955], [4.012, 9.552, 8.619], [8.903, 4.514, 6.151], [0.868, 4.687, 7.381], [6.022, 4.962, 5.272], [1.4, 9.957, 5.368], [9.612, 10.55, 8.562], [9.553, 9.108, 6.108], [7.379, 1.035, 9.805], [0.704, 7.168, 9.854], [8.289, 4.834, 3.067], [9.715, 7.922, 1.008], [10.544, 10.833, 0.323], [5.394, 2.242, 4.958], [5.448, 9.557, 0.348], [8.215, 3.045, 0.888], [7.543, 0.117, 1.569], [3.757, 7.465, 5.545], [2.073, 1.875, 8.076], [6.608, 7.515, 5.827], [7.576, 6.31, 0.308], [2.858, 4.383, 5.443], [0.223, 3.526, 1.037], [7.871, 8.714, 9.768], [2.575, 1.519, 5.24], [1.011, 6.477, 4.956], [4.419, 10.134, 5.814], [3.098, 6.894, 8.193], [1.407, 10.095, 8.162], [4.064, 5.61, 2.858], [4.466, 8.345, 2.991], [7.111, 10.437, 4.285], [6.66, 9.825, 7.474], [4.935, 1.293, 7.841], [2.305, 9.112, 0.443], [0.001, 1.346, 2.835], [7.575, 4.261, 8.568], [4.507, 3.917, 7.896], [2.796, 3.052, 2.523], [5.44, 4.093, 10.497], [10.151, 2.442, 8.887], [5.86, 6.831, 8.471], [0.236, 3.908, 4.225], [5.62, 2.798, 2.246], [6.954, 7.859, 2.997], [4.275, 6.825, 0.076], [2.131, 1.27, 10.822], [4.812, 1.299, 10.666], [4.057, 0.069, 2.784], [9.89, 9.571, 3.266], [1.537, 6.003, 1.808], [2.826, 4.279, 10.396], [1.683, 8.613, 2.99], [9.415, 7.065, 4.124], [10.667, 1.479, 6.062]], "Zn": [[9.071, 2.572, 5.783], [8.63, 1.327, 8.283], [10.095, 5.454, 4.946], [6.28, 2.896, 8.051], [10.749, 10.458, 6.845], [6.595, 1.868, 0.747], [1.381, 2.059, 1.564], [3.949, 1.862, 3.654], [7.348, 4.47, 10.589], [0.893, 0.83, 4.445], [9.693, 3.054, 10.61], [4.583, 3.712, 5.958], [8.437, 8.925, 7.783]]}}, "run_times": ["melt and quench on the learned potential PET-MAD-S 1.6 (99 atoms): 3,700 s on 16 vCPUs (AMD EPYC).", "r²SCAN response to a field in our DFT code, 4 runs (101 atoms): 30 to 34 s each on one H100."]}